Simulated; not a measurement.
{"formula": "Sc3MgFe", "space_group": "Pmma", "property": "relaxed structure and formation energy", "method": {"name": "r²SCAN", "program": "dft", "known_error": "On magnetic metals in our tests, it missed measured formation enthalpies by 0.08 eV per atom and volumes by 2% on average. Its competing phases and elements may have used any of our builds. Put on one zero, their energies agreed within 0.13 meV per atom in nine of ten, but about one magnetic run in fifty ended in another state."}, "notes": ["A learned potential took the relaxation's first steps, and DFT finished it. No distortion of lower symmetry was looked for, except any that an order of spins or orbitals brings, so the crystal may be unstable against one.", "The hull is built from a list of measured and predicted phases of these elements, in the same method. Most of those were relaxed by a learned potential and then loosely by DFT, which in a few left the potential's cell as it was.", "In our tests the cohesive energies of 22 transition metals missed by 0.4 eV per atom on average, and a compound carries its elements' errors in proportion.", "The states at the Fermi level are averaged over about 0.1 eV.", "A label such as Sc1 counts that element's sites, in the structure's order.", "The formation energy is relative to hcp Sc (ferromagnetic in r²SCAN, unlike the real metal; the moments lower that metal by about 40 meV per Sc atom), hcp Mg and ferromagnetic bcc Fe.", "Our list of phases has no other structure of this formula, so none was compared.", "r²SCAN puts the magnetic metals Cr, Fe and Co too low in energy beside many of their compounds, so one that has been made can seem unstable, most of all where that element is among its competing phases. In our tests, the formation energies of CoSb, Co₂P, Zr₂Co, HfCo₂, FeGe, FeSi and Cr₃Si lay about 0.1 to 0.2 eV per atom above measured ones, but those of Pt's alloys with Cr or Fe (CrPt₃, FePt, FePt₃ and Fe₃Pt) lay about as far below.", "r²SCAN can give a metal moments that are too large, or that the real one lacks, and can choose the wrong order."], "values": {"formation_energy_eV_per_atom": 0.048, "energy_above_hull_meV_per_atom": 114, "cohesive_energy_eV_per_atom": 3.64, "band_gap_eV": 0.0, "states_at_fermi_level_per_eV_per_atom": 0.74, "unenhanced_sommerfeld_coefficient_mJ_per_K2_per_mol_of_atoms": 1.76, "density_g_per_cm3": 3.35, "volume_Å3_per_atom": 21.3, "magnetic_order": "antiferromagnetic", "kind_of_order_is_decided_in_this_method": true, "net_moment_μB_per_formula_unit": 0.0, "dimensions_of_bonding": 3, "is_polar": false, "nearest_neighbours_Å": {"Sc–Fe": 2.71, "Mg–Mg": 3.14}, "neighbours": {"Sc1": "4 Fe at 2.77 Å, 6 Sc (2 at 3.14, 2 at 3.16 and 2 at 3.18 Å) and 2 Mg at 3.17 Å", "Sc2": "2 Fe at 2.71 Å (71° apart), 6 Sc at 3.14 to 3.67 Å and 4 Mg (2 at 3.24 and 2 at 3.28 Å)", "Mg": "2 Mg at 3.14 Å and 10 Sc (2 at 3.17, 4 at 3.24 and 4 at 3.28 Å)", "Fe": "8 Sc (4 at 2.71 and 4 at 2.77 Å) and 2 Fe at 3.14 Å"}, "shortest_distances_of_other_pairs_Å": {"Mg–Fe": 3.9}, "lowest_mixture_of_other_formulas": [{"formula": "Sc4Mg3", "space_group": "I4/mmm", "share_of_atoms": 0.467, "formation_energy_eV_per_atom": -0.036, "structure_is_from": "Alexandria"}, {"formula": "ScFe2", "space_group": "Fd-3m", "share_of_atoms": 0.3, "formation_energy_eV_per_atom": -0.164, "structure_is_from": "the Materials Project"}, {"formula": "Sc", "share_of_atoms": 0.233}], "energy_above_that_mixture_meV_per_atom": 114}, "structure": {"cell": {"a": 8.961, "b": 3.136, "c": 7.582}, "sites": [["Sc", "2e", 0.25, 0, 0.0569], ["Sc", "4i", 0.045, 0, 0.714], ["Mg", "2f", 0.25, 0.5, 0.4209], ["Fe", "2b", 0, 0.5, 0]], "relaxed_in": "r²SCAN", "before_relaxation": {"source": "a calculated one from the Alexandria database", "space_group": "Pmma", "cell": {"a": 8.913, "b": 3.11, "c": 7.434}, "sites": [["Sc", "2e", 0.25, 0, 0.0478], ["Sc", "4i", 0.0406, 0, 0.7194], ["Mg", "2f", 0.25, 0.5, 0.4222], ["Fe", "2b", 0, 0.5, 0]]}}, "run_times": {"relaxation_and_ground_state": ["The learned potential PET-OMat, first guess at the structure, which DFT may not use (10 atoms): 10 s on 4 vCPUs (AMD EPYC).", "r²SCAN single point, 7 runs (10 atoms): from 12 s (162 k-points, light settings) to 26 s (192 k-points, spin-polarised, light settings) on 4 vCPUs (AMD EPYC), summing to 2.3 min.", "r²SCAN single point, 19 runs (spin-polarised): from 10 s (10 atoms, 162 k-points, light settings) to 43 s (40 atoms, 48 k-points, light settings) on 16 vCPUs (AMD EPYC), summing to 6.5 min.", "r²SCAN relaxation, 4 runs: from 11 s (10 atoms, 192 k-points, 6 steps) to 2.2 min (20 atoms, 96 k-points, spin-polarised, 13 steps) on 16 vCPUs (AMD EPYC), summing to 3.4 min.", "r²SCAN single point, 2 runs (10 atoms, 144 k-points, spin-polarised, light settings): 50 to 51 s each on 4 vCPUs (AMD EPYC).", "r²SCAN single point with band energies (10 atoms, 440 k-points, bands at 297 k-points, spin-polarised): 48 s on 16 vCPUs (AMD EPYC).", "Together these used 3.1 vCPU-hours."]}}